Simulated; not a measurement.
{"formula": "CrAmOS2", "space_group": "C2/m", "property": "Bader charges", "method": {"name": "r²SCAN, with Bader's analysis of the density", "program": "our DFT code", "known_error": "In our tests on over 100 crystals, our DFT code's and VASP's mean charges of an element differed by 0.01 e in the median, and by about 0.3 e at most, in perchlorates, where our DFT code's match a calculation with all the electrons."}, "notes": ["Sites are numbered by element in the order of the structure's list, and are given only where an element's atoms differ by 0.05 e or more.", "A Bader charge is not an oxidation state: in a salt it's usually smaller, and in an alloy it also counts how the atoms share the space.", "Our own script averages the atoms' charges, and gives any maximum of the density on a bond between two like atoms of a non-metal or metalloid to those atoms.", "The values leave out spin–orbit coupling.", "The remaining notes are on the crystal's structure and ground state.", "Nearly all the compounds of Am from which the hull is built are copies of like elements' compounds, so a missing competing phase is likelier than usual.", "A partly filled 5f shell has several states in r²SCAN, and a calculation can end in one that is up to 0.1 eV per atom above the lowest, with another gap and another ranking of the magnetic orders. In our tests against measurement, r²SCAN bound trivalent americium too weakly, by about 0.8 eV for each Am atom, and tetravalent by 0.4. So it can make americium divalent where it really isn't.", "The ground state's moments on americium are the spins alone, without the orbital moments that spin–orbit coupling brings. In trivalent americium, the usual kind, the orbital moment cancels the spin, so americium may really have no moment.", "r²SCAN puts the filled 5f levels of americium too high and the empty ones too low, so the real gap may be much wider than r²SCAN's.", "The ground state's two gaps alone don't show whether spin–orbit coupling has inverted the bands.", "r²SCAN can choose the wrong magnetic order, or give one to a crystal that really has none."], "structure": {"cell": {"a": 11.353, "b": 3.687, "c": 7.896, "beta": 90.63}, "sites": [["Cr", "2a", 0, 0, 0], ["Cr", "2d", 0, 0.5, 0.5], ["Am", "4i", 0.2298, 0, 0.2923], ["O", "4i", 0.333, 0, 0.5596], ["S", "4i", 0.0444, 0, 0.6986], ["S", "4i", 0.3631, 0, 0.9698]], "relaxed_in": "r²SCAN", "starting_structure": "a guess, made by putting other elements into another crystal's structure, with its cell estimated from like compounds, by learned potentials and a fit to DFT's volumes"}, "values": {"mean_charges_e": {"Cr": 1.48, "Am": 1.93, "O": -1.27, "S": -1.07}, "charges_of_unlike_sites_e": {"Cr1": 1.38, "Cr2": 1.57}, "mean_basin_volumes_Å3": {"Cr": 9.4, "Am": 17.8, "O": 11.2, "S": 22.1}}, "ground_state": {"method": "r²SCAN", "program": "our DFT code", "energy_above_hull_meV_per_atom": 0, "magnetic_order": "ferromagnetic"}, "run_times": {"this_property": ["Our DFT code, r²SCAN single point with Bader charges (10 atoms, 240 k-points, spin-polarised): 48 s on 16 vCPUs (Intel Xeon)."]}}